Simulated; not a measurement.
{"formula": "Sc6GeSe2S3", "space_group": "C2/m", "property": "orbital make-up of the electronic states", "method": {"name": "r²SCAN, with Löwdin's projections of the states", "program": "our DFT code", "known_error": "In our tests on 61 crystals, our DFT code and VASP agreed within 0.05 eV on a centre and 1 point on a share nine times in ten, but another choice of orbitals often changes a share by 10 to 60% of itself, and typically moves a centre by 0.1 eV, or by 0.3 for an early metal's d and 0.7 for a metal's p."}, "notes": ["Our DFT code projects the states on free atoms' orbitals, made orthogonal by Löwdin's method, and our own script averages over energy, so counts and shares are approximate.", "A shell's centre is the mean energy of the middle 80% of its filled states, over all its element's atoms, and its marks are the means around their 10% and 90% points. Its count includes its share of the bonds, so a formally empty shell has one too.", "Energies are from the Fermi level, and states are counted down to −17 eV. A shell may have gaps between its marks, so its centre is a mean and needn't be a level. Weight in a distant band can pull a mark far out, and the centre too.", "Densities of states are of both spins, and are converged to about 5%, except beside narrow peaks and in dips. Those at the Fermi level are averaged over about 0.1 eV, so beside a steep edge they take in its tail.", "The rest of the states lies in shells that aren't named, such as most elements' outer s, or in no orbital, as between the atoms. Most metals' empty p shells aren't projected on, so their neighbours' counts and shares take in part of that weight.", "The d shell of Sc is wide enough to take in part of the neighbours' states, so its weight in the filled states and at the Fermi level can be too high.", "These states are calculated without spin–orbit coupling, which would split Se 4p."], "values": {"filled_shells": {"Sc 3d": {"electrons_per_atom": 1.9, "centre_eV": -3.32, "lower_mark_eV": null, "upper_mark_eV": -0.3}, "Ge 4s": {"electrons_per_atom": 1.4, "centre_eV": -9.04, "lower_mark_eV": -9.2, "upper_mark_eV": -7.1}, "Ge 4p": {"electrons_per_atom": 3.4, "centre_eV": -2.36, "lower_mark_eV": -5.0, "upper_mark_eV": -1.8}, "Se 4p": {"electrons_per_atom": 4.8, "centre_eV": -4.88, "lower_mark_eV": -6.4, "upper_mark_eV": -3.7}, "S 3p": {"electrons_per_atom": 4.8, "centre_eV": -5.57, "lower_mark_eV": -6.7, "upper_mark_eV": -4.4}}, "states_at_the_fermi_level_per_eV_per_atom": 0.44, "mean_states_per_eV_per_atom_in_ranges_from_the_fermi_level": {"−1.5 to 0 eV": 0.22, "−0.3 to 0 eV": 0.41, "0 to 0.3 eV": 0.46, "0 to 1.5 eV": 0.87}, "shares_at_the_fermi_level_percent": {"Sc 3d": 86, "Se 4p": 3, "S 3p": 2, "Ge 4p": 2, "the rest": 7}, "states_at_the_fermi_level_per_eV_per_atom_of_its_element": {"Sc 3d": 0.75, "Ge 4s": 0.003, "Ge 4p": 0.1, "Se 4p": 0.067, "S 3p": 0.043}}, "structure": {"cell": {"a": 6.552, "b": 11.351, "c": 6.547, "beta": 109.47}, "sites": [["Sc", "4i", 0.2336, 0, 0.7381], ["Sc", "8j", 0.2475, 0.1602, 0.2627], ["Ge", "2a", 0, 0, 0], ["Se", "4g", 0, 0.3334, 0], ["S", "2d", 0, 0.5, 0.5], ["S", "4h", 0, 0.1701, 0.5]], "relaxed_in": "r²SCAN", "starting_structure": "a calculated one from the Alexandria database"}, "ground_state": {"method": "r²SCAN", "program": "our DFT code", "energy_above_hull_meV_per_atom": 22, "magnetic_order": "none"}, "notes_on_the_results": {"notes": ["Part of Sc 3d lies far down, among the s bands, which pull its lower mark down to −8.9 eV, so that isn't given as a value.", "Within 1.5 eV of the Fermi level the density of states, per eV and atom and averaged over about 0.1 eV, is highest (1.60) at the upper end of that range. Within 1.5 eV of the Fermi level it is lowest (0.060) at the lower end of that range."]}, "run_times": {"this_property": ["Our DFT code, r²SCAN single point with density of states (12 atoms, 294 k-points, 1,584-point k-mesh for the density of states): 57 s on 16 vCPUs (AMD EPYC)."]}}